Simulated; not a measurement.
{"formula": "SrLaY2Co", "space_group": "P4/mmm", "property": "a calculation that gave no result", "of": {"calculation": "the spins' linear response", "settings": {"transition": "Néel", "functional": "r2SCAN"}}, "method": {"name": "the spins' linear response, for the crystal as relaxed in r²SCAN", "program": "dft"}, "notes": ["The remaining notes are on the crystal's structure and ground state.", "r²SCAN puts the magnetic metals Cr, Fe and Co too low in energy beside many of their compounds, so one that has been made can seem unstable, most of all where that element is among its competing phases."], "caution": "The crystal's structure or ground state is in some doubt; see the notes after the results.", "structure": {"cell": {"a": 5.56, "c": 5.403}, "sites": [["Sr", "1a", 0, 0, 0], ["La", "1c", 0.5, 0.5, 0], ["Y", "2e", 0, 0.5, 0.5], ["Co", "1d", 0.5, 0.5, 0.5]], "relaxed_in": "r²SCAN", "starting_structure": "a calculated one from the Alexandria database"}, "ground_state": {"method": "r²SCAN", "program": "dft", "energy_above_hull_meV_per_atom": 91, "magnetic_order": "antiferromagnetic"}, "notes_on_the_results": {"notes": ["The calculation in r²SCAN gave no ordering temperature. The response couldn't be completed, as happens where a moment dies on the finer mesh or the state is unstable, so there are no values.", "The remaining notes are on the crystal's structure and ground state.", "Only some starts reach its moments, and DFT often gives such a metal moments that the real one lacks, so this one's may not be real."]}, "run_times": {"this_calculation": ["r²SCAN single point (10 atoms, 75 k-points, spin-polarised, light settings): 14 s on 4 vCPUs (AMD EPYC).", "r²SCAN single point with exchange couplings, stopped by an error (10 atoms, 405 k-points, spin-polarised): 90 s on 16 vCPUs (AMD EPYC).", "Together these used 25 vCPU-minutes."]}}